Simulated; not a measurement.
{"formula": "TlBr4", "space_group": "C2/m", "property": "refractive index and optical absorption", "method": {"name": "r²SCAN+rVV10 by independent particles, moved to HSE06's gap, without excitons, local fields, phonons or spin–orbit coupling", "program": "dft", "known_error": "In our tests on 54 crystals with direct gaps over 1.2 eV, it missed the refractive index measured below the gap by 3% on average, while Abbe numbers were about a quarter too high, and absorption near the edge was often only half the measured."}, "notes": ["Local fields would lower the index and the absorption most for light polarised perpendicular to its layers. In our tests on four layered semiconductors, that index less the one within the layers was 0.2 to 0.6 too high, so a large birefringence may be half the real one, and a small one many times too small or of the wrong sign. If p, d or f levels of Tl form a band edge, spin–orbit coupling mixes them, which can brighten a weak or forbidden transition, though not one that parity forbids, and can shrink the spread between polarisations.", "The onsets share the error of HSE06's gap. In our tests on 150 semiconductors to which it gave 1 to 4 eV, HSE06 missed the measured gap by 0.3 eV on average, and was up to about 1 eV too narrow in ionic ones.", "Coordinates of k are in the reciprocal axes of the conventional cell.", "The remaining notes are on the crystal's structure and ground state.", "The gap of a halide in r²SCAN+rVV10 is typically 25 to 35% too narrow, by our tests."], "caution": "Some of these results are doubtful; see the notes after them.", "structure": {"cell": {"a": 6.914, "b": 11.871, "c": 9.359, "beta": 79.53}, "sites": [["Tl", "4g", 0, 0.1687, 0], ["Br", "4i", 0.1146, 0, 0.1721], ["Br", "4i", 0.3431, 0, 0.4761], ["Br", "8j", 0.1327, 0.3272, 0.1753]], "relaxed_in": "r²SCAN+rVV10", "starting_structure": "a calculated one from the Alexandria database"}, "values": {"refractive_index_at_long_wavelengths": 2.03, "electronic_permittivity": 4.12, "refractive_index_at_589_nm": 2.22, "refractive_index_at_589_nm_by_polarisation": {"along b": 2.12, "at 49° from c": 2.15, "at 38° from a": 2.38}, "birefringence_at_long_wavelengths": 0.154, "birefringence_at_589_nm": 0.266, "abbe_number": null, "onset_of_direct_absorption_at_1_per_μm_eV": 2.41, "onset_above_band_gap_eV": 0.11, "onset_of_direct_absorption_at_10_per_μm_eV": 2.53, "direct_absorption_at_589_nm_per_μm": 0, "efficiency_of_an_ideal_solar_cell_0.5_μm_thick_by_direct_absorption_percent": 12.6}, "ground_state": {"method": "r²SCAN+rVV10", "program": "dft", "energy_above_hull_meV_per_atom": 53, "magnetic_order": "none"}, "notes_on_the_results": {"notes": ["Every transition is moved up by 0.76 eV, which makes the least direct gap 2.41 eV, as in HSE06. The band gap in HSE06 is 2.30 eV, and without phonons nothing is absorbed between the two.", "The transition across r²SCAN+rVV10's least direct gap, at the zone-boundary point k = (0, 1, 0.5), is weak: its Kane energy 2|p|²/m is 0.34 eV, as a mean over polarisations. The first transition at that point whose mean Kane energy is 1 eV or more lies 1.92 eV higher.", "Some polarisation reaches 1 per μm at 2.41 eV, and at 2.50 eV all of them do, a spread of 0.09 eV. The first polarisation lies at 20° from c and the last along b, 90° apart.", "Up to 9 eV, the mean ε₂, smoothed by 0.1 eV, has 5 peaks, of which the lowest in energy and the most prominent are 1.4 at 2.6 eV, 4.1 at 3.6 eV, 4.9 at 4.6 eV and 6.5 at 7.8 eV.", "The mean index rises by 0.1493 from 656 to 486 nm, for an Abbe number of 8.2, which doesn't count, since the crystal absorbs at or near those wavelengths.", "Sunlight (AM1.5G) offers 8.9 mA/cm² above the band gap of 2.30 eV, of which a film 500 nm thick on a mirror, with no reflection at its front, absorbs 6.9 by direct transitions. With only the radiative loss of a perfect absorber with that gap, a film's efficiency would be 12.6%.", "Spin–orbit coupling, which is left out, narrows the least direct gap by 0.08 eV, and may move the onsets by as much.", "The remaining notes are on the crystal's structure and ground state.", "The crystal's relaxation moved far from the starting structure."]}, "run_times": {"this_property": ["HSE06 single point with band energies (10 atoms, 24 k-points, bands at 5 k-points): 23 s on 16 vCPUs (Intel Xeon).", "r²SCAN+rVV10 single point with independent-particle optics (10 atoms, 45 k-points, 105 bands, k·p interpolation between the k-points): 51 s on 4 vCPUs (Intel Xeon).", "r²SCAN+rVV10 single point with independent-particle optics (10 atoms, 45 k-points, 1 k-point for the optics, 22 empty bands): 30 s on 4 vCPUs (Intel Xeon).", "Together these used 12 vCPU-minutes."]}}